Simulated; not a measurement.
{"formula": "Ca2FeWO6", "space_group": "P-1", "property": "magnetic ordering temperature, exchange couplings and magnons", "method": {"name": "r²SCAN+U (U = 2.5 eV on Fe and 3 eV on W) fit to collinear orders' energies, with a classical Monte Carlo", "program": "The DFT code and UppASD 6.0.2", "known_error": "On oxides and fluorides with a U it was mostly too low, and came within a quarter of the measured ordering temperature for 7 of 9 in our first test but only 1 of 11 in a second, where it gave 0.1 to 2 times the measured one, and it was far too high for a ferromagnetic iodide."}, "notes": ["The couplings are from the energies of collinear orders, with the relaxed crystal held. 26 runs were made, in cells of up to 40 atoms. The k-meshes have 20 to 48 points.", "The magnons are from linear spin-wave theory without anisotropy.", "The Curie–Weiss temperature is much rougher than an ordering temperature, and can have the wrong sign where couplings compete.", "A coupling's neighbours are the number of such pairs that an atom of its first site has, on average.", "With the same couplings, quantum spins S would have mean-field and Curie–Weiss temperatures (S + 1)/S times as large as these classical ones.", "With a U the couplings and magnons may still be too strong. Classical spins order too low, which can hide that in the temperature.", "The values leave out spin–orbit coupling.", "The remaining notes are on the crystal's structure and ground state.", "In our tests on oxides, the gap in r²SCAN with a U missed measured ones by 0.5 eV on average, and was about as often too wide as too narrow.", "r²SCAN+U can choose the wrong magnetic order, or give one to a crystal that really has none."], "caution": "The crystal's structure or ground state is in some doubt; see the notes after the results.", "structure": {"cell": {"a": 5.491, "b": 5.453, "c": 5.533, "alpha": 119.15, "beta": 91.33, "gamma": 118.81}, "sites": [["Ca", "2i", 0.2521, 0.5001, 0.7314], ["Fe", "1a", 0, 0, 0], ["W", "1f", 0.5, 0, 0.5], ["O", "2i", 0.1971, 0.8873, 0.6701], ["O", "2i", 0.2727, 0.5373, 0.1648], ["O", "2i", 0.3178, 0.1176, 0.3125]], "relaxed_in": "r²SCAN+U (U = 2.5 eV on Fe and 3 eV on W)", "starting_structure": "a calculated one from the Alexandria database"}, "values": {"neel_temperature_K": 20, "mean_field_temperature_K": 25, "curie_weiss_temperature_K": -34, "model_keeps_the_order": true, "magnon_bandwidth_meV": 3.8, "fastest_magnon_speed_km_per_s": 2.6, "slowest_magnon_speed_km_per_s": 2.0, "mean_spins_with_what_they_induce_μB": {"Fe": 4.0}, "chief_couplings": [{"pair": "Fe–Fe", "distance_Å": 5.45, "neighbours": 2, "spins": "opposed", "J_meV": -0.62}, {"pair": "Fe–Fe", "distance_Å": 5.49, "neighbours": 2, "spins": "parallel", "J_meV": 0.02}, {"pair": "Fe–Fe", "distance_Å": 5.53, "neighbours": 2, "spins": "opposed", "J_meV": -0.05}, {"pair": "Fe–Fe", "distance_Å": 5.56, "neighbours": 2, "spins": "parallel", "J_meV": -0.57}, {"pair": "Fe–Fe", "distance_Å": 5.56, "neighbours": 2, "spins": "opposed", "J_meV": -0.21}, {"pair": "Fe–Fe", "distance_Å": 5.56, "neighbours": 2, "spins": "parallel", "J_meV": -0.01}, {"pair": "Fe–Fe", "distance_Å": 7.7, "neighbours": 2, "spins": "opposed", "J_meV": -0.99}, {"pair": "Fe–Fe", "distance_Å": 7.86, "neighbours": 2, "spins": "opposed", "J_meV": -0.92}, {"pair": "Fe–Fe", "distance_Å": 7.89, "neighbours": 2, "spins": "opposed", "J_meV": -1.03}]}, "ground_state": {"method": "r²SCAN+U", "program": "dft", "energy_above_hull_meV_per_atom": 25, "magnetic_order": "antiferromagnetic"}, "notes_on_the_results": {"notes": ["They are fitted to E = −Σ J e·e over pairs of unit vectors, so a positive J favours parallel spins. There are 9 couplings, out to 7.9 Å, which take in those of longer bonds. The fit misses the energies by 0.01 meV per spin, where those energies span 7.6 meV per spin.", "All of one atom's couplings add up to: Fe +6.52 meV. In such a sum each counts as positive where it favours this order. In the model, parallel spins lie 7.6 meV per spin above this order, with the structure held.", "In the model this order is stable against every small turn, so no spiral, canting or other order lies lower.", "The remaining notes are on the crystal's structure and ground state.", "The crystal lies 25 meV per atom above another structure of this formula, one from the Materials Project in space group P2_1/c.", "The lowest calculated mixture of competing phases rests on the fitted energy of Fe, with which that metal's compounds are usually off by 0.1 eV for each of its atoms, and seldom by over 0.3. Alloys and other metal-rich compounds of Fe are left out in r²SCAN+U, and one of them might lower the mixture."]}, "run_times": {"this_property": ["r²SCAN+U single point, 26 runs (spin-polarised): from 9 s (20 atoms, 36 k-points) to 84 s (40 atoms, 3×3×3 k-mesh) on 16 vCPUs, summing to 12 min.", "UppASD, classical Heisenberg Monte Carlo temperature scan with the model's ground state and spin waves (2 spins and 18 couplings per cell, supercells of some thousands of spins): 25 s on 16 vCPUs (AMD EPYC).", "Together these used 3.2 vCPU-hours."]}}